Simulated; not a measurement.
{"formula": "BaGdAuTe3", "space_group": "Cmcm", "property": "altermagnetism and spin splitting", "method": {"name": "r²SCAN+rVV10", "program": "dft", "known_error": "Its classing of a given order agreed with a second analysis for all 137 antiferromagnets in our tests, and r²SCAN overstated the largest splitting by 40% in the one metal that we set against photoemission (Yang et al., arXiv:2405.12575)."}, "notes": ["These values belong to the calculated collinear order, which may well not be the real one, and another order would have others.", "The remaining notes are on the crystal's structure and ground state.", "Without spin–orbit coupling, a narrow gap in r²SCAN+rVV10 of a compound of Sb, Te, Hg or Tl can be too wide as well as too narrow.", "With spin–orbit coupling a gap in r²SCAN+rVV10 is usually too narrow, so it needn't be nearer the real one than the gap without.", "r²SCAN+rVV10 can choose the wrong magnetic order, or give one to a crystal that really has none."], "caution": "Some of these results are doubtful; see the notes after them.", "structure": {"cell": {"a": 4.47, "b": 14.958, "c": 11.448}, "sites": [["Ba", "4c", 0, 0.2431, 0.25], ["Gd", "4a", 0, 0, 0], ["Au", "4c", 0, 0.5352, 0.25], ["Te", "4c", 0, 0.9209, 0.25], ["Te", "8f", 0, 0.359, 0.5527]], "relaxed_in": "r²SCAN+rVV10", "starting_structure": "a calculated one from the Open Quantum Materials Database"}, "values": {"is_altermagnet": true, "largest_spin_moment_within_a_sphere_μB": 7.02, "wave_type": "d", "mean_splitting_in_the_top_1_eV_of_filled_states_eV": 0.012, "mean_splitting_in_the_bottom_1_eV_of_empty_states_eV": 0.005, "largest_splitting_in_those_filled_states_eV": 0.081, "is_clearly_below_other_sorts_of_order": false, "best_other_order_less_best_altermagnet_meV_per_magnetic_atom": 0.0}, "ground_state": {"method": "r²SCAN+rVV10", "program": "dft", "energy_above_hull_meV_per_atom": 0, "magnetic_order": "antiferromagnetic", "kind_of_order_is_decided_in_this_method": false}, "notes_on_the_results": {"notes": ["In the calculated order, spins are parallel out to 4.47 Å, and opposed in all of the Gd–Gd pairs at 5.72 Å and in all at 7.26 Å. The real crystal's pattern can be another.", "It is an altermagnet, of d-wave type. No translation or inversion takes one spin's atoms to the other's, but a twofold rotation does. So the two spins' bands are split, with a sign that changes across two surfaces through Γ. Of the orders that were searched, the best that isn't an altermagnet lies within 1 meV per Gd of it, which is too close to rank. That compares the best order of each sort on the structure and k-points of the search's rougher runs, and so leaves out what each gains by relaxing. An order that alternates from cell to cell is no altermagnet. For each of the 5 distinct ways to double the cell, the one that is most like this order was also run, with no atom moved from this order's own relaxed structure. The lowest of those, which alternates across the (010) planes, lies within 1 meV per Gd of it, which is too close to rank. The energy that is given for the best other order counts the lowest of the doubled cells too.", "The splittings leave out spin–orbit coupling, and are between each band and the same band of the other spin at its k-point. A mean splitting is over a mesh of 251 k-points that is skewed to keep off the planes where symmetry allows no splitting. The largest splitting found in the top 1 eV of the filled states is 0.081 eV, between −0.73 and −0.65 eV from the valence top, at a point near k = (0, 0.25, 0.33). Bands are paired in order of energy, which understates a splitting where they cross. Here k is in the reciprocal axes of the conventional cell.", "The remaining notes are on the crystal's structure and ground state.", "The magnetic order is undecided, since the lowest states are too close to rank with confidence.", "The gap depends on the order: in r²SCAN+rVV10 and on the same k-points, another state, with a net moment of 7.0 μB per formula unit, has a gap that is 0.20 eV narrower."]}, "run_times": {"this_property": ["r²SCAN+rVV10 single point with band energies (12 atoms, 120 k-points, bands at 125 k-points, spin-polarised): 47 s on 16 vCPUs (Intel Xeon).", "r²SCAN+rVV10 single point, 6 runs (spin-polarised): from 39 s (12 atoms, 80 k-points) to 1.8 min (24 atoms, 40 k-points) on 16 vCPUs (Intel Xeon), summing to 7.1 min.", "Together these used 2.1 vCPU-hours."]}}